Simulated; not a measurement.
{"step": "Ir(acac)(CO)2* → Ir(CH3C(O)CC(CH3)O)(CO)2* + H*", "covered_by": "B*, 37 in the cell, or 23.0 a nm²", "abbreviations": {"acac": "acetylacetonate, C5H7O2"}, "face": "Ir(111)", "about": "Part of a network of reactions for the thermal atomic layer deposition of Ir on itself. The slab was cut from the crystal at rev-vdW-DF2's lattice (a = 3.859 Å), and is 11.1 Å thick, with its lowest 67% of atoms held. In rev-vdW-DF2's tests of this slab with Cl, CO and an adatom, a finer k-mesh than the energies' moved an energy of adsorption by up to 0.02 eV (1.0%), a wider cell (where the site was the same) by 0.05 eV (2.3%), and more held layers by 0.06 eV (2.9%), where the percentages are of those energies' mean size.", "method": "Plane-wave PAW DFT in our DFT code. rev-vdW-DF2 made the structures and vibrations, from starts that learned potentials proposed, and r²SCAN+rVV10, optB88-vdW and RPBE are single points on those structures. optB88-vdW is close kin to rev-vdW-DF2, so their agreement shows little. RPBE has no dispersion, so it binds large fragments too weakly, to the slab and to each other. A star marks what is adsorbed. Energies are electronic, with no zero-point energy unless they say so. PET-MAD ran with D3 dispersion. The slab is Ir150, with its lowest 100 atoms held, in a cell of 1.61 nm² by 30 Å, with a dipole correction. Its k-mesh is 2×2 shifted for structures and 3×3 shifted for energies, which are extrapolated from a Gaussian smearing of 0.2 eV. Each energy had a search for lower electronic states. rev-vdW-DF2's also tested for a magnet, and the other methods have spin only where it found one. In a bond or a structure the slab's atoms are marked (s) and the layer's (l), and z is from the slab's highest atom under the layer alone. Atoms count as bonded within 1.22 times the sum of their covalent radii plus 0.1 Å, and hollows of different stacking aren't told apart. Wavenumbers are with the slab held still, so by the reduced mass the stretch of a bond to one of its atoms is too low, by up to about half where that atom is much the lighter. The layer is held still too, so the stretch of a heavy atom's bond to one of its light atoms can be several times too low. The layer serves as the surface. Its atoms stay near their places in the lowest arrangement found in which all touch the slab, and none of the slab's moves by over about 1.8 Å. Each energy is taken against that layer alone. Whatever the equation names is added to the whole layer. Whether such a layer would form, or last at a process's temperature, isn't tested here. Each reactant and product is at its lowest found, in a cell of its own with the whole layer.", "the_layer_alone_in_rev-vdW-DF2": {"copies_by_their_bonds": {"B to 2 Ir": 13, "B to 3 Ir": 13, "B to 1 Ir": 10, "no bond to the slab": 1}, "contacts_of_bonding_length_between_copies": {"B–B": 57}}, "search": "The learned potential PET-MAD began 18 scans and 40 guesses with the bonds half made, and refined the lowest. Another search began from a low pose of Ir(acac)(CO)2* that DFT had relaxed, and DFT also tried pulling that apart. DFT tried only the lowest few paths, and a lower one may exist. Moves between sites are taken to be faster than the step.", "known_errors": ["Against 15 barriers of small molecules on Ru, Rh, Ir and NiAl, derived from measurements (three are those of functionals that match molecular beams, one of them RPBE), the mean absolute error was 0.41 eV (46% of the mean size) in rev-vdW-DF2, 0.50 (55%) in r²SCAN+rVV10, 0.35 (39%) in optB88-vdW and 0.16 (18%) in RPBE. On average rev-vdW-DF2 put the 7 from the gas 0.56 eV (77%) too low, the 5 splittings on the surface 0.29 eV (31%) too low and the 3 recombinations 0.28 eV (22%) too high. In rev-vdW-DF2, 29 differences between them of over 0.2 eV (0.87 on average) were 58% off, and 86% had the right sign. So rev-vdW-DF2 missed our pass mark (0.2 eV and 25%, with differences under 50% off and 85% right in sign). RPBE met it. Trends between faces are barely tested. No measured case had a halogen, a precursor or a large ligand, or was on Mo or a silicide.", "In all 26 whole reactions that were checked against tabulated enthalpies (of metal halides, carbonyls and RuO₄), all four methods put the way from the gaseous precursor to the film too far uphill, by a mean 1.6 to 1.9 eV a molecule (47% to 57% of the mean size). Their spread doesn't show this error, and how it's shared among the steps is unknown.", "That check is of clean faces. Among spectators only two values were checked, water's binding among O on Ru and CO's barrier to burning among O on Rh (with 0.44 of a layer, against the measured 0.5), and the mean absolute error was 0.18 eV (20% of the mean size) in rev-vdW-DF2, 0.33 (37%) in r²SCAN+rVV10, 0.18 (21%) in optB88-vdW and 0.27 (30%) in RPBE. These are too few for a pass.", "A lower arrangement may exist. A fragment that is no step's reactant has seldom had such a start.", "Of 161 random states and tops on covered faces, a search twice as long from another seed found one lower by over 0.1 eV for 29 (18%), by 1.12 eV at most, and only a higher one for 25. It found one for 1 of the 2 that had none.", "In 14 random cases with no spin in the narrower cells, VASP's r²SCAN+rVV10 gave the saddles' heights over their two ends within 0.008 eV of this program's on average (1.0% of their mean size), and 0.04 eV at worst."], "outcome": "The top is a saddle that was converged on DFT's forces, with a negative curvature along its mode. DFT relaxations from its two sides gave the structures before and after it. Those could stop at 0.05 eV/Å, so either may be a shelf and no true minimum.", "top_above_the_reactants_eV": {"covered": {"rev-vdW-DF2": 2.37, "r²SCAN+rVV10": 2.5, "optB88-vdW": 2.44, "RPBE": 2.38, "range": "0.13 eV, 5% of their mean size (0.13 eV without RPBE)"}, "clean": {"rev-vdW-DF2": 1.02, "r²SCAN+rVV10": 0.99, "optB88-vdW": 1.22, "RPBE": 1.53}}, "top_above_the_free_molecule_eV": {"covered": {"rev-vdW-DF2": -0.27, "r²SCAN+rVV10": -0.33, "optB88-vdW": -0.11, "RPBE": 1.8, "range": "2.13 eV, 339% of their mean size (0.22 eV without RPBE)", "signs": "differ, but only by RPBE's"}, "clean": {"rev-vdW-DF2": -1.97, "r²SCAN+rVV10": -2.58, "optB88-vdW": -1.78, "RPBE": 0.57}}, "rise_of_the_top_from_the_clean_face_eV": {"rev-vdW-DF2": 1.7, "r²SCAN+rVV10": 2.25, "optB88-vdW": 1.67, "RPBE": 1.23, "range": "1.02 eV, 60% of their mean size (0.58 eV without RPBE)", "signs": "agree"}, "rates": {"about": "By transition-state theory, at kT/h over the highest in free energy of the top and the two sides, with no tunnelling, diffusion or count of equivalent paths. Where two fragments meet, a constant is per site, and is to be multiplied by both coverages. The adsorbate's atoms vibrate harmonically on a rigid slab, with imaginary modes and those under 50 cm⁻¹ raised to that, which understates the entropy of what is loosely bound. They leave out the layer's own vibrations and the entropy of its arrangements. The products apart have no energy here, so no rise to them is counted.", "°C": [200, 300, 400], "forward": {"rev-vdW-DF2_zero_point_change_to_the_top_eV": -0.19, "rev-vdW-DF2_prefactor_over_the_top_at_300_°C_per_s": "4.6e+13", "log10_rate_constant_per_s": {"rev-vdW-DF2": [-9.6, -5.5, -2.5], "r²SCAN+rVV10": [-11.0, -6.6, -3.5], "optB88-vdW": [-10.5, -6.2, -3.1], "RPBE": [-9.7, -5.5, -2.6], "range": [1.4, 1.1, 1.0], "range_without_RPBE": [1.4, 1.1, 1.0]}}, "from_the_gas": {"about": "Of an ideal gas that is trapped at every collision, and then either leaves or takes this step, on 15 sites a nm².", "collisions_per_site_and_s_at_10_Pa": [4300.0, 3900.0, 3600.0], "log10_chance_per_collision": {"rev-vdW-DF2": [-2.3, -3.0, -3.4], "r²SCAN+rVV10": [-1.7, -2.4, -2.9], "optB88-vdW": [-4.1, -4.4, -4.6], "RPBE": [-24.4, -21.1, -18.8], "range": [22.7, 18.7, 15.9], "range_without_RPBE": [2.4, 2.0, 1.7]}}}, "in_rev-vdW-DF2": {"apart": {"Ir(acac)(CO)2*": "Ir to 3 B; C to 1 B; O to 1 B"}, "along_the_path": {"before": {"eV_against_the_top_on_the_structures_mesh": -2.35, "parting_C8–H9_Å": 1.11, "bonded": "Ir to 3 B; C to 1 B; O to 1 B"}, "top": {"eV_against_the_top_on_the_structures_mesh": 0.0, "parting_C8–H9_Å": 1.72, "bonded": "Ir to 3 B; C to 1 B; H to 1 B; O to 1 B"}, "after": {"eV_against_the_top_on_the_structures_mesh": -1.35, "parting_C8–H9_Å": 3.44, "bonded": "Ir to 3 B; C to 1 B; H to 2 B; O to 1 B"}}, "at_the_top": {"bonds_to_the_slab_Å": {"Ir1–B(l)": [2.22, 2.25, 2.47], "C8–B(l)": [1.56], "H9–B(l)": [1.35], "O15–B(l)": [1.42]}, "own_bonds_Å": {"C2–C6": 1.49, "Ir1–O7": 2.26, "C6–O7": 1.29, "C6–C8": 1.41, "Ir1–C10": 2.23, "C8–C10": 1.49, "C10–C11": 1.52, "C10–O15": 1.4, "Ir1–C16": 1.89, "C16–O17": 1.15, "Ir1–C18": 1.96, "C18–O19": 1.15}, "bader_charge_e": -1.19, "bader_charges_e": {"Ir1": 0.58, "C2": 0.01, "C6": 0.75, "O7": -1.04, "C8": -0.62, "C10": 0.4, "C11": 0.04, "O15": -1.31, "C16": 1.01, "O17": -1.09, "C18": 1.01, "O19": -1.09}, "work_function_eV": {"the_layer_alone": 5.33, "with_it": 4.72}, "wavenumbers_cm-1": "1235i 50 52 65 70 77 90 102 104 127 137 154 202 238 240 263 286 322 343 390 398 413 452 472 478 495 522 565 594 619 705 724 866 950 974 1006 1021 1038 1123 1180 1330 1346 1354 1375 1423 1428 1433 1444 1652 2007 2043 2939 2942 2996 3005 3037 3044", "structure_Å": "Ir1 0.00 0.00 3.44; C2 -0.42 3.87 5.31; H3 -1.48 3.77 5.58; H4 -0.29 4.66 4.56; H5 0.15 4.16 6.20; C6 0.09 2.57 4.77; O7 -0.54 1.48 5.06; C8 1.21 2.48 3.92; H9 2.31 3.69 3.40; C10 1.88 1.15 3.82; C11 2.63 0.69 5.06; H12 3.11 -0.28 4.88; H13 1.97 0.62 5.93; H14 3.43 1.42 5.27; O15 2.78 1.12 2.74; C16 0.79 -1.39 4.44; O17 1.20 -2.33 4.96; C18 -1.78 -0.82 3.62; O19 -2.73 -1.29 4.04; B(l) -1.30 1.48 1.95; B(l) 0.75 -1.10 1.67; B(l) 0.00 0.55 1.26; B(l) 1.38 3.21 2.55; B(l) 2.57 1.97 1.63"}}, "run_times": ["a search for a fragment's layers with the learned potential PET-MAD (188 atoms): 7,810 s on 16 vCPUs (Intel Xeon).", "anneals by molecular dynamics, and relaxations with a learned potential, and not DFT (187 atoms): 65 s on one shared H100.", "relaxations with a learned potential, and not DFT (187 atoms): 2 s on one shared H100.", "rev-vdW-DF2 relaxation of a slab in our DFT code, 5 runs (187 atoms): 374 to 1,229 s each on 16 vCPUs (AMD EPYC, Intel Xeon).", "a run of our DFT code that needed more memory, 2 runs (187 atoms): 269 to 346 s each on 16 vCPUs (AMD EPYC).", "rev-vdW-DF2 single point on a slab in our DFT code, with a search for lower electronic states, 3 runs (187 to 206 atoms): 833 to 3,195 s each on 32 vCPUs (AMD EPYC, Intel Xeon).", "a search for a fragment's poses with the learned potential PET-MAD (206 atoms): 3,382 s on 16 vCPUs (Intel Xeon).", "a search for a step's saddles with the learned potential PET-MAD, 2 runs (206 atoms): 3,061 to 5,924 s each on 16 vCPUs (AMD EPYC, Intel Xeon).", "rev-vdW-DF2 search for a saddle and its ends in our DFT code, with the learned potential PET-MAD choosing the steps, 3 runs (206 atoms): 5,392 to 14,368 s each on 16 vCPUs (AMD EPYC, Intel Xeon).", "r²SCAN+rVV10 single point on a slab in our DFT code, with a search for lower electronic states (187 atoms): 2,041 s on 16 vCPUs (Intel Xeon).", "optB88-vdW single point on a slab in our DFT code, with a search for lower electronic states (187 atoms): 286 s on 16 vCPUs (Intel Xeon).", "RPBE single point on a slab in our DFT code, with a search for lower electronic states (187 atoms): 291 s on 16 vCPUs (AMD EPYC).", "rev-vdW-DF2 single point on a slab in our DFT code, with a search for lower electronic states (187 atoms): 121 s on 16 vCPUs (AMD EPYC).", "r²SCAN+rVV10 single point on a slab in our DFT code, with a search for lower electronic states (206 atoms): 394 s on 32 vCPUs (AMD EPYC).", "optB88-vdW single point on a slab in our DFT code, with a search for lower electronic states (206 atoms): 158 s on 32 vCPUs (AMD EPYC).", "RPBE single point on a slab in our DFT code, with a search for lower electronic states (206 atoms): 264 s on 32 vCPUs (Intel Xeon).", "rev-vdW-DF2 force constants of an adsorbate by finite differences in our DFT code, 4 runs (206 atoms): 2,223 to 4,155 s each on 16 vCPUs (Intel Xeon)."]}